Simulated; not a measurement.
{"formula": "Mo4Fe2C", "space_group": "Fd-3m", "property": "orbital make-up of the electronic states", "method": {"name": "r²SCAN, with Löwdin's projections of the states", "program": "our DFT code", "known_error": "In our tests on 61 crystals, our DFT code and VASP agreed within 0.05 eV on a centre and 1 point on a share nine times in ten, but another choice of orbitals often changes a share by 10 to 60% of itself, and typically moves a centre by 0.1 eV, or by 0.3 for an early metal's d and 0.7 for a metal's p."}, "notes": ["Our DFT code projects the states on free atoms' orbitals, made orthogonal by Löwdin's method, and our own script averages over energy, so counts and shares are approximate.", "A shell's centre is the mean energy of the middle 80% of its filled states, over all its element's atoms, and its marks are the means around their 10% and 90% points. Its count includes its share of the bonds, so a formally empty shell has one too.", "Energies are from the Fermi level, and states are counted down to −12 eV, or −17 for Mo 4d and C 2p. A shell may have gaps between its marks, so its centre is a mean and needn't be a level. Weight in a distant band can pull a mark far out, and the centre too.", "Densities of states are of both spins, and are converged to about 5%, except beside narrow peaks and in dips. Those at the Fermi level are averaged over about 0.1 eV, so beside a steep edge they take in its tail.", "The rest of the states lies in shells that aren't named, such as most elements' outer s, or in no orbital, as between the atoms. Most metals' empty p shells aren't projected on, so their neighbours' counts and shares take in part of that weight.", "The remaining notes are on the crystal's structure and ground state.", "r²SCAN puts the magnetic metals Cr, Fe and Co too low in energy beside many of their compounds, so one that has been made can seem unstable, most of all where that element is among its competing phases.", "r²SCAN can give a metal moments that are too large, or that the real one lacks, and can choose the wrong order."], "values": {"filled_shells": {"Mo 4d": {"electrons_per_atom": 5.2, "centre_eV": -3.03, "lower_mark_eV": -5.7, "upper_mark_eV": -0.8}, "Fe 3d": {"electrons_per_atom": 6.6, "centre_eV": -2.99, "lower_mark_eV": -4.8, "upper_mark_eV": -1.0}, "C 2p": {"electrons_per_atom": 3.2, "centre_eV": -5.07, "lower_mark_eV": -6.6, "upper_mark_eV": -2.6}}, "states_at_the_fermi_level_per_eV_per_atom": 0.66, "mean_states_per_eV_per_atom_in_ranges_from_the_fermi_level": {"−1.5 to 0 eV": 0.82, "−0.3 to 0 eV": 0.59, "0 to 0.3 eV": 0.71, "0 to 1.5 eV": 0.88}, "shares_at_the_fermi_level_percent": {"Mo 4d": 64, "Fe 3d": 26, "C 2p": 2, "the rest": 7}, "states_at_the_fermi_level_per_eV_per_atom_of_its_element": {"Mo 4d": 0.74, "Fe 3d": 0.61, "C 2p": 0.1}}, "structure": {"origin_choice": 2, "cell": {"a": 11.343}, "sites": [["Mo", "16c", 0, 0, 0], ["Mo", "48f", 0.4353, 0.125, 0.125], ["Fe", "32e", 0.2088, 0.2088, 0.2088], ["C", "16d", 0.5, 0.5, 0.5]], "relaxed_in": "r²SCAN", "starting_structure": "a calculated one from the Materials Project"}, "ground_state": {"method": "r²SCAN", "program": "our DFT code", "energy_above_hull_meV_per_atom": 83, "magnetic_order": "ferromagnetic"}, "notes_on_the_results": {"notes": ["Within 1.5 eV of the Fermi level the density of states, per eV and atom and averaged over about 0.1 eV, is highest (1.36) at −1.35 eV. It stays above half of that from −2.43 to −0.73 eV, which reaches beyond those 1.5 eV. Within 1.5 eV of the Fermi level it is lowest (0.40) at −0.60 eV."]}, "run_times": {"this_property": ["Our DFT code, r²SCAN single point with density of states (28 atoms, 6×6×6 k-mesh, 10×10×10 k-mesh for the density of states, spin-polarised): 81 s on 16 vCPUs (AMD EPYC)."]}}